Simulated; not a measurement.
{"reaction": "SiH3(StBu) → SiH3 + StBu", "what": "Loss of StBu from (tert-butanethiolato)silane as a radical, in the gas", "ligands": {"StBu": "tert-butanethiolato"}, "about": "Each species is calculated as one uncharged molecule in vacuum, in its lowest form found, whatever its form in a real solid, liquid or vapour. Molecules are chosen to fill series, and some have never been made.", "series": ["Loss of X from SiH3X as a radical, in the gas", "Loss of StBu from Si(StBu)Z3 as a radical, in the gas"], "method": {"program": "The DFT code, in Gaussian basis sets, with all electrons and scalar relativity (X2C).", "structures": "Shapes, conformers and spins were searched with the learned potential OrbMol-v2. The lowest few of each spin were then relaxed in PBE0-D3(BJ), which also gave the harmonic vibrations. That used x2c-TZVPPall on C and H, and the energies' basis on other atoms.", "energies": "Single points on those structures, each with a search for lower electronic states, in x2c-TZVPPall (quadruple zeta from K on) with added diffuse functions, and with no counterpoise correction. Open shells are unrestricted, and so is a singlet where that lowers it. Each species has the spin that is lowest in ωB97M-V, which is the main method. ωB97M(2) is a double hybrid.", "CCSD(T)": "On restricted Hartree–Fock orbitals, in x2c-TZVPPall, plus MP2's change on going to x2c-QZVPPall with added diffuse functions. Hf to Hg instead have cc-pwCVTZ-PP and cc-pwCVQZ-PP, with core potentials. The valence is correlated, with any shells just under it, and the rest is frozen. It isn't extrapolated to a complete basis.", "thermal_terms": "An ideal gas at 1 bar, of rigid rotors with PBE0-D3(BJ)'s unscaled harmonic vibrations. The entropy of modes under about 100 cm⁻¹ is damped by Grimme's formula. Only one conformer counts, so entropies and free energies of floppy molecules are rough. All the methods share these terms, and the spin–orbit shift.", "charges_and_bond_orders": "Intrinsic charges and spin populations come from the DFT code's own form of intrinsic atomic orbitals, and bond orders are Wiberg–Mayer indices in similar orbitals.", "spin_orbit_coupling": "Only degenerate radicals' first-order lowering is counted, from their PBE0 orbitals, or for a free atom from the DFT code's built-in PBE atom."}, "check_against_measurements": "This reaction counts as unchecked, as the check had too few cases like it. On 36 measured main-group bond enthalpies (nearly all to H, halogens or alkyls, and none of them to Ga or In), ωB97M-V is off by a mean of 10 kJ/mol (3.1%), and passes the marks that were set beforehand.", "check_of_the_search": "Of 139 random reactions that were searched again, with 2.5 times the effort and other random starts, 0 of 263 species and 2 of 32 saddles came out over 4 kJ/mol lower. The largest fall in a barrier was 41 kJ/mol (13%). The reaction enthalpies moved by a mean of 0.1 kJ/mol (0.04%). That leaves out 1 whose repeat hadn't ended.", "products_less_reactants": {"enthalpy_at_298_K_kJ_per_mol": {"ωB97M-V": 357.7, "PBE0-D3(BJ)": 344.2, "r²SCAN-D4": 335.0, "ωB97M(2)": 355.8, "CCSD(T)": 349.2}, "agreement": "The 5 values agree on its sign. They span 23 kJ/mol, or 6% of ωB97M-V's.", "its_parts_kJ_per_mol": {"ωB97M-V electronic energy": 371.4, "spin–orbit shift": -2.2, "PBE0-D3(BJ) zero-point energy": -15.8, "heating to 298 K": 4.3}, "PBE0-D3(BJ)_entropy_at_298_K_J_per_mol_K": 159, "ωB97M-V_Gibbs_energy_at_1_bar_kJ_per_mol": {"298 K": 310, "500 K": 277, "700 K": 244}, "D3(BJ)_dispersion's_part_of_PBE0's_value_kJ_per_mol": 12.2}, "the_broken_bond_in_PBE0-D3(BJ)": {"ligand": "StBu", "distances_Å": {"Si–S": 2.125}, "bond_order": 1.01, "relaxed_force_constant_N_per_m": 247, "ligand's_intrinsic_charge_e": -0.18, "ligand's_Bader_charge_e": -0.68, "electronic_energy_to_part_the_unrelaxed_fragments_kJ_per_mol": 360, "their_relaxation_afterwards_kJ_per_mol": {"the rest": -1, "the ligand": -2}}, "ceilings_on_the_rate": {"method": "A rough ceiling, as no path was searched: the equilibrium constant, times the rate at which the two products would rejoin if every collision of hard spheres 5 Å across did so, and at most kT/h. A barrier to rejoining, a change of spin or the need to line up makes the real rate lower, perhaps by powers of ten. It's the forward rate alone, in the high-pressure limit, so a small molecule at a reactor's pressure can be far slower, and a surface far faster. The rates aren't checked against measurements, and an error of 10 kJ/mol changes one 8-fold at 300 °C. The methods share their entropies, whose error can be tenfold too, and isn't in the spread.", "200 °C": {"log10_of_the_rate_per_s": {"ωB97M-V": -21.1, "PBE0-D3(BJ)": -19.7, "r²SCAN-D4": -18.6, "ωB97M(2)": -20.9, "CCSD(T)": -20.2}, "spread_across_methods_in_powers_of_ten": 2.5, "in_ωB97M-V": {"set_by": "the products' parting", "ΔH_kJ_per_mol": 357, "log10_of_the_prefactor_of_exp(−ΔH/RT)_per_s": 18.3}}, "300 °C": {"log10_of_the_rate_per_s": {"ωB97M-V": -14.3, "PBE0-D3(BJ)": -13.0, "r²SCAN-D4": -12.2, "ωB97M(2)": -14.1, "CCSD(T)": -13.5}, "spread_across_methods_in_powers_of_ten": 2.1, "in_ωB97M-V": {"set_by": "the products' parting", "ΔH_kJ_per_mol": 356, "log10_of_the_prefactor_of_exp(−ΔH/RT)_per_s": 18.2}}, "400 °C": {"log10_of_the_rate_per_s": {"ωB97M-V": -9.4, "PBE0-D3(BJ)": -8.4, "r²SCAN-D4": -7.7, "ωB97M(2)": -9.3, "CCSD(T)": -8.8}, "spread_across_methods_in_powers_of_ten": 1.8, "in_ωB97M-V": {"set_by": "the products' parting", "ΔH_kJ_per_mol": 356, "log10_of_the_prefactor_of_exp(−ΔH/RT)_per_s": 18.2}}}, "species": [{"species": "SiH3(StBu)", "name": "(tert-butanethiolato)silane", "formula": "C4H12SSi", "spin": "singlet", "starts_relaxed": {"by the learned potential": 24, "by DFT, until clearly higher": 2}, "in_PBE0-D3(BJ)": {"bonds_to_the_centre": [{"ligand": "H", "count": 3, "distances_Å": {"Si–H": 1.483}, "bond_order": 0.96, "relaxed_force_constant_N_per_m": 286, "ligand's_intrinsic_charge_e": -0.1}, {"ligand": "StBu", "count": 1, "distances_Å": {"Si–S": 2.125}, "bond_order": 1.01, "relaxed_force_constant_N_per_m": 247, "ligand's_intrinsic_charge_e": -0.18}], "angles_degrees": {"H–Si–H": [108, 109, 110], "H–Si–S": [104, 112, 113]}, "centre's_charge_e": {"intrinsic": 0.55, "Bader": 2.68}, "dipole_moment_D": 1.8, "highest_filled_level_eV": -6.87, "orbital_gap_eV": 6.63, "zero_point_energy_kJ_per_mol": 390.0, "entropy_at_298_K_J_per_mol_K": 388, "strongest_harmonic_infrared_bands_[cm⁻¹,km/mol]": [[910, 238], [928, 91], [1190, 53], [2206, 179], [2235, 91]], "atoms_Å": "Si 0.000 0.000 0.000; H 0.232 -1.445 -0.241; H 1.201 0.586 0.650; H -1.151 0.177 0.925; C -0.960 3.197 -2.982; C -0.958 2.540 -1.609; C -2.365 2.520 -1.032; C 0.000 3.266 -0.680; S -0.385 0.802 -1.929; H -1.615 2.664 -3.674; H 0.044 3.222 -3.408; H -1.323 4.225 -2.893; H -2.392 2.023 -0.061; H -2.721 3.546 -0.896; H -3.053 2.002 -1.700; H 1.021 3.237 -1.064; H -0.001 2.834 0.323; H -0.305 4.312 -0.586"}}, {"species": "SiH3", "name": "silyl radical", "formula": "H3Si", "spin": "doublet", "⟨S²⟩_in_ωB97M-V": 0.751, "starts_relaxed": {"by the learned potential": 16, "by DFT, until clearly higher": 3}, "in_PBE0-D3(BJ)": {"bonds_to_the_centre": [{"ligand": "H", "count": 3, "distances_Å": {"Si–H": 1.485}, "bond_order": 0.98, "relaxed_force_constant_N_per_m": 282, "ligand's_intrinsic_charge_e": -0.1}], "angles_degrees": {"H–Si–H": [111]}, "centre's_charge_e": {"intrinsic": 0.3, "Bader": 2.0}, "centre's_intrinsic_spin_population": 1.01, "dipole_moment_D": 0.01, "highest_filled_level_eV": -6.4, "orbital_gap_eV": 3.84, "zero_point_energy_kJ_per_mol": 55.4, "entropy_at_298_K_J_per_mol_K": 217, "strongest_harmonic_infrared_bands_[cm⁻¹,km/mol]": [[746, 54], [925, 114], [2195, 7], [2235, 209]], "atoms_Å": "Si 0.000 0.000 0.000; H 1.078 -0.775 -0.666; H 0.330 1.447 0.047; H -0.283 -0.531 1.358"}}, {"species": "StBu", "name": "tert-butanethiyl radical", "formula": "C4H9S", "smiles": "CC(C)(C)[S]", "spin": "doublet", "⟨S²⟩_in_ωB97M-V": 0.753}], "run_times": ["search over shapes, conformers and spins, with the learned potential OrbMol-v2, 3 runs (4 to 18 atoms): 11 to 40 s each on 4 vCPUs (AMD EPYC).", "PBE0-D3(BJ) relaxations and vibrations, in the DFT code (18 atoms): 73 s on 8 vCPUs (AMD EPYC).", "single points in four functionals, with PBE0's charges and bond orders, in the DFT code (18 atoms): 77 s on 8 vCPUs (AMD EPYC).", "PBE0-D3(BJ) relaxations and vibrations, in the DFT code, 2 runs (4 to 14 atoms): 10 to 130 s each on 4 vCPUs (AMD EPYC).", "single points in four functionals, with PBE0's charges and bond orders, in the DFT code, 2 runs (4 to 14 atoms): 11 to 138 s each on 4 vCPUs (AMD EPYC).", "CCSD(T) in a triple-zeta basis, and MP2 in a quadruple-zeta one, in the DFT code, 2 runs (14 to 18 atoms): 129 to 287 s each on 16 vCPUs (AMD EPYC).", "CCSD(T) in a triple-zeta basis, and MP2 in a quadruple-zeta one, in the DFT code (4 atoms): 4 s on 4 vCPUs (AMD EPYC).", "PBE0-D3(BJ) single points of the two unrelaxed fragments, in the DFT code (14 atoms): 9 s on 4 vCPUs (AMD EPYC)."]}